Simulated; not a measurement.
{"formula": "BaY2O4", "space_group": "Pnma", "property": "doping limits", "method": {"name": "r²SCAN supercells of the charged native defects, at one k-point, corrected for their size, and set against HSE06's band edges, with the energies of some that come near setting a limit from a larger supercell of 168 atoms", "program": "VASP 6.6.1, with our DFT code for the band edges and the permittivity, and pydefect 0.10.1 for the correction", "known_error": "Where two crystals' limits differed by 0.75 eV or more, the one with the lower value had reached the higher measured carrier density in 26 of 26 p-type pairs, mostly against three oxides, and 36 of 47 n-type ones, and in wide gaps the limits can be too hopeful by 0.7 eV or more."}, "notes": ["The limits are from vacancies of Ba, Y and O; interstitial Ba, Y and O; the antisites O on Ba, O on Y, Ba on O, Y on O, Y on Ba and Ba on Y. Of the sites of O, only three were calculated. Net charges are in brackets, with any spin. With its electrons paired, each is taken at its usual charges, or, if it has none, at growing charges of both signs, up to one that is too great for it, and beyond 4 only as far as its ions' full charges lead. Unpaired electrons are tried where one of those states has a level for them. A listed state needn't be the defect's stable one anywhere in the gap, and at a high charge may include carriers that the host traps beside it. The supercell has 84 atoms, and its images lie 10.4 Å apart. There, at one mean-value k-point, away from Γ, VASP relaxed 131 defect structures with PBEsol, and then, with r²SCAN, each defect's best at each charge that it held. A relaxation stops, often at its first step in the second functional, once it is predicted to gain under 4 meV more in the first or 8 meV in the second, and that gain is counted. One that runs out of steps may have up to 50 meV left. The size correction (after Kumagai and Oba) uses a static permittivity of 17.5 to 18.7 by axis.", "A limit is the Fermi level at which the first of these native defects costs nothing, and says nothing of whether a dopant dissolves or is shallow.", "The remaining notes are on the crystal's structure and ground state.", "The gap in r²SCAN is typically 20 to 30% too narrow, by our tests."], "caution": "Some of these results are doubtful; see the notes after them.", "structure": {"cell": {"a": 10.412, "b": 3.455, "c": 12.127}, "sites": [["Ba", "4c", 0.2468, 0.25, 0.1491], ["Y", "4c", 0.0735, 0.25, 0.3889], ["Y", "4c", 0.078, 0.25, 0.8911], ["O", "4c", 0.0709, 0.25, 0.5742], ["O", "4c", 0.2906, 0.25, 0.8405], ["O", "4c", 0.384, 0.25, 0.5183], ["O", "4c", 0.4813, 0.25, 0.283]], "relaxed_in": "r²SCAN", "starting_structure": "a calculated one from the Materials Project"}, "values": {"host_band_gap_eV": 4.84, "p_type_limit_above_valence_band_eV": 0.7, "n_type_limit_below_conduction_band_eV": 0.11, "growth_for_these_limits": "the best for each doping"}, "ground_state": {"method": "r²SCAN", "program": "our DFT code", "energy_above_hull_meV_per_atom": 0, "magnetic_order": "none"}, "notes_on_the_results": {"notes": ["Aligned by the mean electrostatic potential, HSE06's valence-band top lies 0.76 eV below r²SCAN's, and its conduction-band bottom 0.27 eV above r²SCAN's, whose gap is 3.81 eV with the supercell's settings. The chemical potentials are bounded by the crystal's competing phases, calculated in our DFT code with r²SCAN at 0 K, and by O₂ at 1000 K and 1 bar, with free energies from CODATA and the NIST-JANAF tables. Any lower form of its own formula is ignored.", "With r²SCAN, VASP also relaxed the defects that come within 0.2 eV of setting a limit in a larger supercell, of 168 atoms whose images lie 14.7 Å apart, and corrected them likewise. That changed their energies by −0.11 eV for the O vacancy (2+), −0.04 eV for Y on Ba (+) and −0.16 eV for the Ba vacancy (2−). The results include those changes, while the structures and the other defects' energies are the first cell's. The first cell alone gave a p-type limit of 0.65 eV and an n-type limit of 0.03 eV. In our tests, doubling the cell once more moved such defects' pinning levels by 0.03 eV on average, either way, and by 0.16 at most.", "p-type limit: 0.70 eV, counted from the valence-band top into the gap. With the Fermi level there, the O vacancy (2+) costs nothing. This is in the growth that favours p-type doping most, with chemical potentials, counted from the elements at 0 K, of −4.64 eV for Ba, −8.03 eV for Y and −1.10 eV for O, in equilibrium with O₂ gas at 1000 K and 1 bar and solid Y₂O₃ from the Materials Project.", "In that growth, with the Fermi level at the valence-band top, the formation energies, in the order in which the donors would pin it, are −1.41 eV for the O vacancy (2+), −0.61 eV for Y on Ba (+), 0.88 eV for Y on O (5+), 1.20 eV for interstitial Y (3+), 2.15 eV for Ba on O (4+), 3.43 eV for Y on O (4+, spin 1/2), 1.70 eV for the O vacancy (+, spin 1/2), 5.48 eV for Ba on O (3+, spin 1/2), 4.25 eV for interstitial Ba (2+), 7.10 eV for Y on O (3+), 9.28 eV for Ba on O (2+, spin 1), 5.24 eV for O on Y (+, spin 1), 11.17 eV for Y on O (2+, spin 1/2), 13.34 eV for Ba on O (+, spin 1/2) and 15.27 eV for Y on O (+, spin 1). Around the O vacancy (2+), its 3 nearest Y (at first 2.25 to 2.33 Å away) move about 0.25 Å outwards, and its 2 nearest Ba (at first 2.72 Å away) move about 0.1 Å outwards.", "n-type limit: 0.11 eV, counted from the conduction-band bottom into the gap. With the Fermi level there, the Ba vacancy (2−) costs nothing. This is in the growth that favours n-type doping most, with chemical potentials, counted from the elements at 0 K, of 0.00 eV for Ba, −1.07 eV for Y and −5.74 eV for O, in equilibrium with elemental Ba and solid Y₂O₃ from the Materials Project.", "In that growth, with the Fermi level at the conduction-band bottom, the formation energies, in the order in which the acceptors would pin it, are −0.22 eV for the Ba vacancy (2−), 1.47 eV for the Y vacancy (3−), 2.67 eV for O on Ba (4−), 3.63 eV for O on Y (5−), 0.83 eV for Ba on Y (−), 1.79 eV for interstitial O (2−), 5.35 eV for O on Y (4−, spin 1/2), 4.29 eV for O on Ba (3−, spin 1/2), 4.60 eV for the Y vacancy (2−, spin 1/2), 7.87 eV for O on Y (3−), 6.02 eV for O on Ba (2−), 9.49 eV for Y on O (3−), 3.91 eV for interstitial O (−, spin 1/2), 8.97 eV for Ba on O (2−), 10.48 eV for O on Y (2−, spin 1/2), 8.48 eV for Y on O (−), 8.51 eV for Ba on O (−, spin 1/2) and 13.64 eV for O on Y (−). Where a defect costs more at a greater charge, by these energies it never takes that charge with the Fermi level in the gap. Around the Ba vacancy (2−), its 8 nearest O (at first 2.71 to 2.93 Å away) move about 0.15 Å outwards.", "HSE06 often falls short in a gap this wide. DD-RSH-CAM, a hybrid whose exact exchange follows the crystal's screening in r²SCAN, puts the band edges 6.2 eV apart, by our DFT code and without spin–orbit coupling. In oxides that is often 0.5 eV or more too wide. With its edges in place of HSE06's, the same defects would give a p-type limit of 1.60 eV and an n-type limit of 0.53 eV. In our tests on four oxides and nitrides, published n-type limits lay within about 0.2 eV of DD-RSH-CAM's, and three p-type ones between the two hybrids'.", "O on Ba (2+), O on Ba (+), O on Y (3+) and O on Y (2+) are left out, since each doesn't hold that charge here, and takes electrons from the valence band or from distant atoms. Ba on O (4−), Ba on O (3−) and Y on O (2−) are left out, since each doesn't hold that charge here, and gives electrons to the conduction band or to distant atoms. Whether a defect holds a charge was tested only in PBEsol or r²SCAN, so a state that is left out might be held with the Fermi level between r²SCAN's band edge and HSE06's. Both limits lie beyond r²SCAN's own band edges, so such a state could pin the Fermi level sooner. One of the runs for O on Ba (4−) gave no usable energy, so a cheaper form may have been missed.", "The remaining notes are on the crystal's structure and ground state.", "Learned potentials relaxed some other structures of this formula and put them higher, and DFT didn't calculate them, so one may still be lower."]}, "run_times": {"this_property": ["Our DFT code, r²SCAN single point (28 atoms, 24 k-points): 22 s on 4 vCPUs (Intel Xeon 6975P-C).", "Our DFT code, HSE06 single point with band energies (28 atoms, 12 k-points, bands at 4 k-points): 2.0 min on 16 vCPUs (AMD EPYC).", "Our DFT code, r²SCAN single point with band energies (28 atoms, 48 k-points, bands at 4 k-points): 22 s on 4 vCPUs (Intel Xeon 6975P-C).", "Our DFT code, r²SCAN DFPT Γ-point phonons, permittivity and Born charges with their ground state (28 atoms, 24 k-points, further k-points of its own for the field's response): 56 s on 16 vCPUs (AMD EPYC).", "pydefect, finite-size charge corrections, 170 runs: 2 to 4 s each on 4 vCPUs, summing to 6.9 min.", "Our DFT code, r²SCAN DFPT permittivity and Born charges with their ground state (28 atoms, 24 k-points, further k-points of its own for the field's response): 86 s on 4 vCPUs (Intel Xeon 6975P-C).", "Our DFT code, RPA@r²SCAN dielectric matrix at one q-point with its ground state (28 atoms, 3 k-points, 1,820 empty bands, 150 eV screening cutoff): 50 s on 16 vCPUs (AMD EPYC).", "Our DFT code, DD-RSH-CAM single point (28 atoms, 12 k-points): 3.8 min on 16 vCPUs (Intel Xeon).", "Our DFT code, DD-RSH-CAM's screened stand-in single point with band energies (28 atoms, 12 k-points, bands at 4 k-points): 1.9 min on 16 vCPUs (AMD EPYC).", "Its runs, timed or not, include those on the perfect crystal, and any on an element, but not those behind its hull of competing phases."]}}